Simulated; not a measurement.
{"formula": "Ba4RhBi", "space_group": "C2/c", "property": "plasma frequency and Fermi velocity", "method": {"name": "r²SCAN", "program": "The DFT code and BoltzTraP2 26.3.1", "known_error": "In our tests on 28 metals, its plasma frequencies missed the measured ones by 13% in the median and were mostly too high, most of all in the magnets Fe and FeSn, at 1.7 and 2.6 times the measured."}, "notes": ["BoltzTraP2 interpolated the bands from 317 irreducible k-points. The sums over the Fermi surface are at 300 K, without spin–orbit coupling. The plasma frequency is Drude's, unscreened. All electrons are taken to have one mean free path λ, which isn't calculated. Correlations that make electrons heavier are left out.", "These are the figures of the magnetic order that is given, and can change much with that order.", "The remaining notes are on the crystal's structure and ground state.", "r²SCAN can give a metal moments that are too large, or that the real one lacks, and can choose the wrong order."], "caution": "The crystal's structure or ground state is in some doubt; see the notes after the results.", "structure": {"cell": {"a": 10.459, "b": 15.336, "c": 7.632, "beta": 123.04}, "sites": [["Ba", "8f", 0.113, 0.172, 0.0827], ["Ba", "8f", 0.2283, 0.4439, 0.3022], ["Rh", "4e", 0, 0.9973, 0.25], ["Bi", "4e", 0, 0.633, 0.25]], "relaxed_in": "r²SCAN", "starting_structure": "a calculated one from the Alexandria database"}, "values": {"plasma_frequency_eV": 1.56, "rms_fermi_velocity_1e5_m_per_s": 2.5, "resistivity_times_mean_free_path_1e-16_ohm_m2": 58.5, "lowest_plasma_frequency_eV": 1.21, "highest_plasma_frequency_eV": 2.07, "resistivity_times_mean_free_path_along_best_axis_1e-16_ohm_m2": 39.9, "resistivity_times_mean_free_path_along_worst_axis_1e-16_ohm_m2": 85.2, "spin_polarisation_of_current_percent": -23}, "ground_state": {"method": "r²SCAN", "program": "dft", "energy_above_hull_meV_per_atom": 97, "magnetic_order": "ferromagnetic", "kind_of_order_is_decided_in_this_method": false}, "notes_on_the_results": {"notes": ["The plasma frequency is 2.07 eV at 8° from c, 1.24 at 8° from the normal to the bc plane and 1.21 along b, with a root mean square of 1.56.", "The resistivity times λ is 39.9 × 10⁻¹⁶ Ω m² at 8° from c, 69.1 at 8° from the normal to the bc plane and 85.2 along b, with a harmonic mean of 58.5.", "The mean plasma frequency is 0.96 eV for the majority spin and 1.22 eV for the minority spin, which add in squares. In these sums the two spins have 0.25 and 0.38 states per eV and atom, with root-mean-square velocities of 2.46 and 2.53 × 10⁵ m/s. With one relaxation time, the current's spin polarisation is 23%, in favour of the minority spin.", "The remaining notes are on the crystal's structure and ground state.", "The magnetic order is undecided, since no order with opposed spins was tried."]}, "run_times": {"this_property": ["r²SCAN single point with band energies, 5 runs (12 atoms, 192 k-points, spin-polarised): from 65 s (bands at 317 k-points) to 2.3 min (bands at 128 k-points) on 16 vCPUs, summing to 9.1 min.", "BoltzTraP2, band interpolation and Boltzmann transport, 3 runs (12 atoms, 14 bands): from 3 s (48 irreducible k-points) to 5 s (317 irreducible k-points) on 4 vCPUs (Intel Xeon), summing to 11 s.", "Together these used 2.4 vCPU-hours."]}}